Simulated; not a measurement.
{"formula": "ZrCoIrGa", "space_group": "F-43m", "property": "magnetic ground state among collinear orders", "method": {"name": "r²SCAN", "program": "dft", "known_error": "On metals of V to Ni other than oxides and halides in our tests, it told rightly whether a magnet has a net moment or is an antiferromagnet in 82 of 96, made strong magnets' net moments 14% too large on average, and gave moments to 13 of 22 that have no magnetic order. Its competing phases and elements may have used any of our builds. Put on one zero, their energies agreed within 0.13 meV per atom in nine of ten, but about one magnetic run in fifty ended in another state."}, "notes": ["The moments are spins alone, and a site's is that within a sphere whose radius is about 0.4 of its atom's shortest bond.", "The values with spin–orbit coupling rest on a further run, with no atom moved and the spins started along c. All the others leave it out.", "r²SCAN puts the magnetic metals Cr, Fe and Co too low in energy beside many of their compounds, so one that has been made can seem unstable, most of all where that element is among its competing phases.", "Plain r²SCAN's moments in the antiferromagnetic metals that we tested were about right where the measured ones are large, but 1 to 2 μB too high where those are about 2 μB or less. Plain r²SCAN also gives moments, small or large, to many metals that have no magnetic order."], "caution": "Some of these results are doubtful; see the notes after them.", "values": {"magnetic_order": "antiferromagnetic", "kind_of_order_is_decided_in_this_method": true, "net_moment_μB_per_formula_unit": 0.0, "site_moments_μB": {"Co": [1.52, -1.52], "Ir": [0.1, -0.1]}, "with_spin_orbit": {"sizes_of_spin_moments_μB": {"Co": 1.52}}, "without_it_on_the_same_k_points": {"sizes_of_spin_moments_μB": {"Co": 1.52}}, "list_of_orders": [{"order": "the ground state's order (spins opposed in 2/3 of the Co–Co pairs at 4.40 Å and none at 6.23 Å)", "energy_meV_per_magnetic_atom": -48}, {"order": "parallel spins", "energy_meV_per_magnetic_atom": 0}, {"order": "spins opposed in 2/3 of the Co–Co pairs at 4.40 Å and 1/3 at 6.23 Å", "energy_meV_per_magnetic_atom": 26}, {"order": "spins opposed in half of the Co–Co pairs at 4.40 Å and all at 6.23 Å", "energy_meV_per_magnetic_atom": 214}]}, "structure": {"cell": {"a": 6.231}, "sites": [["Zr", "4a", 0, 0, 0], ["Co", "4c", 0.25, 0.25, 0.25], ["Ir", "4d", 0.75, 0.75, 0.75], ["Ga", "4b", 0.5, 0.5, 0.5]], "relaxed_in": "r²SCAN", "starting_structure": "a calculated one from the Alexandria database"}, "ground_state": {"method": "r²SCAN", "program": "dft", "energy_above_hull_meV_per_atom": 35}, "notes_on_the_results": {"notes": ["By their coarse meshes of k-points, the list's energies can be several meV off.", "The crystal's relaxation began in space group I-4m2 with 4 atoms in the primitive cell, and ended within 0.03 Å of the higher symmetry of space group F-43m.", "Spins are opposed in 2/3 of the Co–Co pairs at 4.41 Å and in none at 6.23 Å. The spins form alternating (100) layers, 3.1 Å apart.", "This is the lowest state found from nine collinear starts. The list's distances and energies, per Co, are from rougher runs with fewer k-points, on the structure relaxed from parallel spins. With the two compared states relaxed and with the full k-points, this state lies 43 meV per Co below parallel spins. The list leaves out the state without moments, which lies at +468."]}}